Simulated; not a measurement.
{"formula": "Cr2RuRh", "space_group": "Cm", "property": "plasma frequency and Fermi velocity", "method": {"name": "r²SCAN", "program": "The DFT code and BoltzTraP2 26.3.1", "known_error": "In our tests on 28 metals, its plasma frequencies missed the measured ones by 13% in the median and were mostly too high, most of all in the magnets Fe and FeSn, at 1.7 and 2.6 times the measured."}, "notes": ["BoltzTraP2 interpolated the bands from 1009 irreducible k-points. The sums over the Fermi surface are at 300 K, without spin–orbit coupling. The plasma frequency is Drude's, unscreened. All electrons are taken to have one mean free path λ, which isn't calculated. Correlations that make electrons heavier are left out.", "These are the figures of the magnetic order that is given, and can change much with that order.", "The remaining notes are on the crystal's structure and ground state.", "r²SCAN puts the magnetic metals Cr, Fe and Co too low in energy beside many of their compounds, so one that has been made can seem unstable, most of all where that element is among its competing phases.", "r²SCAN can give a metal moments that are too large, or that the real one lacks, and can choose the wrong order.", "r²SCAN's large moments on Cr made several metals' volumes over 5% too large in our tests."], "caution": "The crystal's structure or ground state is in some doubt; see the notes after the results.", "values": {"plasma_frequency_eV": 4.99, "rms_fermi_velocity_1e5_m_per_s": 4.24, "resistivity_times_mean_free_path_1e-16_ohm_m2": 9.01, "lowest_plasma_frequency_eV": 3.1, "highest_plasma_frequency_eV": 6.65, "resistivity_times_mean_free_path_along_best_axis_1e-16_ohm_m2": 5.35, "resistivity_times_mean_free_path_along_worst_axis_1e-16_ohm_m2": 20.8, "spin_polarisation_of_current_percent": 4}, "structure": {"cell": {"a": 9.654, "b": 2.74, "c": 4.577, "beta": 116.87}, "sites": [["Cr", "2a", 0, 0, 0], ["Cr", "2a", 0.2487, 0, 0.5826], ["Ru", "2a", 0.4999, 0, 0.5043], ["Rh", "2a", 0.7502, 0, 0.082]], "relaxed_in": "r²SCAN", "starting_structure": "a calculated one from the Alexandria database"}, "ground_state": {"method": "r²SCAN", "program": "dft", "energy_above_hull_meV_per_atom": 100, "magnetic_order": "ferrimagnetic"}, "notes_on_the_results": {"notes": ["The plasma frequency is 6.65 eV along b, 4.58 at 2° from c and 3.10 at 2° from the normal to the bc plane, with a root mean square of 4.99.", "The resistivity times λ is 5.35 × 10⁻¹⁶ Ω m² along b, 10.2 along c and 20.8 normal to the bc plane, with a harmonic mean of 9.01.", "The mean plasma frequency is 3.60 eV for the majority spin and 3.46 eV for the minority spin, which add in squares. In these sums the two spins have 0.34 and 0.37 states per eV and atom, with root-mean-square velocities of 4.42 and 4.07 × 10⁵ m/s. With one relaxation time, the current's spin polarisation is 4%, in favour of the majority spin.", "The remaining notes are on the crystal's structure and ground state.", "The crystal's relaxation moved far from the starting structure."]}, "run_times": {"this_property": ["r²SCAN single point with band energies, 3 runs (4 atoms, 3,840 k-points, spin-polarised): from 60 s (bands at 414 k-points) to 72 s (bands at 320 k-points) on 16 vCPUs (Intel Xeon), summing to 3.3 min.", "BoltzTraP2, band interpolation and Boltzmann transport, 2 runs (4 atoms, 13 bands): 10 s (414 irreducible k-points) and 14 s (1,009 irreducible k-points) on 4 vCPUs (AMD EPYC).", "Together these used 54 vCPU-minutes."]}}